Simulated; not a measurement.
{"what": "Modifying a surface, as before an etch: added N, on bare NiAl(110)", "coverage": "8 N atoms in the cell, which is 8.7 per nm², or 1 for each (1×1) cell of the unreconstructed face", "series": "The coverage changes, through 1, 4, 8, 12 and 16 in the cell.", "method": "Plane-wave PAW DFT in our DFT code, with a smooth cutoff centred on 570 eV, a Γ-centred 3×3 mesh, a dipole correction, and Gaussian smearing of 0.2 eV, extrapolated to zero. Slabs and gases were relaxed in r²SCAN+rVV10. RPBE and rev-vdW-DF2 are single points on the r²SCAN+rVV10 structures and lattice, and of those only rev-vdW-DF2 has dispersion. The cell keeps the untreated lattice, so a modified layer can be strained. Energies have no zero-point, thermal or spin–orbit terms, and none is a barrier. Each slab's energy had a search for lower electronic states, spin-polarised ones included. Each gas is the lowest of a few shapes, in each functional's own lowest spin, which needn't be the measured ground state.", "starting_surface": "Al₃₂Ni₃₂, over 92.4 Å². The slab was cut from the bulk crystal, with 4 atomic layers. The lowest 2 are held at the bulk's places.", "search": "Basin hopping with short anneals, on the learned potentials PET-MAD-XS and PET-MAD-S (1.6), which have no spin, tried 10,411 structures, with the added atoms on the surface, in its bonds and beneath it. From the lowest, 200 more were tried on another learned potential. The lowest structures at a lower coverage (repeated at other sites), at a neighbouring coverage (after a further search) and with other added elements were also tried here, first on a learned potential. The structure shown was missed by this coverage's own search, and found by a further search from a neighbouring coverage's lowest. The surface's own atoms could move, but none was added or lost. A structure didn't count if a molecule had come off, if two like added atoms had bonded, if one lay among the held atoms, or if it stood over 6 Å above the starting top. DFT calculated 30 of them and relaxed 18, with PET-MAD-S choosing the optimiser's steps. DFT ranked them without spin, apart from the few that had a search for lower states, and then tried 23 of the others again with spin. The lowest in this cell needn't be the real surface's form, nor one that it can reach.", "known_errors": "This kind's check against measurements passed for structures, and missed for energies and levels. In r²SCAN+rVV10, 25 bond lengths of adatoms on metals, Si and Ge were off by a mean 1.3% (0.03 Å), and the commonest site was right in all 30 layers, though for I on Ni(100) the lowest structure was a rebuilt one, and not the measured overlayer. It overbound H, O, Cl and I on metals by a mean 12% of the bond to the free atom (0.41 eV in 14 cases, against a mark of 8%), and by 28% in the four with a halogen. On those 14, rev-vdW-DF2 erred by 12% and RPBE by 5%. They take the lowest calculated coverage, which can be below the measured one. In r²SCAN+rVV10, eight changes of a work function, ionisation energy or electron affinity were off by a mean 38% (0.51 eV, against a mark of 25%), and 11 of 12 measured signs were right. The largest error was 87% (2.6 eV), for O on diamond, where the search found a rebuilt layer that the real surface needn't have. Against nine measured enthalpies of reactions among main-group gases, the bare electronic energies were off by a mean 2% (0.16 eV) in r²SCAN+rVV10, 8% in RPBE, 5% in rev-vdW-DF2 and 2% in HSE06. Against four of tungsten's fluorides, which also lack spin–orbit coupling, r²SCAN+rVV10 overbound by a mean 7% (0.9 eV). Removal energies haven't been checked against measurements, and aren't etch rates. They can jump by several eV between coverages, with how well the hole heals. Of about 1,600 whose remaining atoms another calculation also reached, a fifth were over 10% lower with the rest in its lowest known form. RPBE's removal energies can be far below the others'. In one test each on Si, TiN and HfO₂, relaxing the slabs in RPBE at its own volume raised them by 1, 5 and 19% (up to 0.65 eV), which closed under a fifth of that difference. A second search, twice as hard and from another seed, ended over 0.05 eV a cell above or below the first in 3 of 78 plain overlayers, and in 33 of 76 rebuilt layers. Those 33 differed by a median 3% of the mean reaction energy (0.04 eV), and four by over 10%. On the same structures and one k-point, VASP differed from our DFT code by a mean 0.7% in both 173 reaction energies (0.01 eV) and 100 removal energies (0.03 eV). Lower structures can still have been missed. A rebuilt layer's shift of levels depends on the structure that its search ended in, which all the methods share. In 76 such layers a second search moved it by a mean 22% (0.24 eV) in r²SCAN+rVV10, and by up to 2 eV, with a change of sign. It moved 78 plain overlayers' shifts by a mean 4%, and seven of those by 0.05 to 0.5 eV.", "doubts": ["Some of these results are doubtful; see the notes after them."], "lowest_structure_in_r²SCAN+rVV10": "Back bonds broken in the cell: 51. Added atoms that lie beneath a neighbour: 2. Atoms other than H, N, O, S and halogens that lie over 1.2 Å from the starting places that they best match: 8 Al (up to 2.8 Å; 5 lifted by over 1.5 Å, and at most 2.6) and 6 Ni (up to 4.7 Å). With so many moved, another matching of the atoms could give far fewer broken and new bonds. New bonds among the surface's own atoms: 24 Ni–Ni, 1 Al–Al and 5 Al–Ni.", "reaction_energies_eV (negative is downhill)": [{"reaction": "1/2 N₂(g) → N(surface)", "mean_from_the_starting_surface": {"r²SCAN+rVV10": -0.56, "RPBE": 0.05, "rev-vdW-DF2": -0.53}, "methods_on_its_sign": "they disagree, though the two with dispersion agree", "mean_from_4_to_8_in_the_cell": {"r²SCAN+rVV10": -0.75, "RPBE": -0.11, "rev-vdW-DF2": -0.73}}, {"reaction": "N(g) → N(surface)", "mean_from_the_starting_surface": {"r²SCAN+rVV10": -5.35, "RPBE": -5.0, "rev-vdW-DF2": -5.69}, "methods_on_its_sign": "they agree"}, {"reaction": "NH₃(g) → N(surface) + 3/2 H₂(g)", "mean_from_the_starting_surface": {"r²SCAN+rVV10": 0.44, "RPBE": 0.86, "rev-vdW-DF2": 0.31}, "methods_on_its_sign": "they agree"}], "taking_off_an_atom": {"about": "The energy to take one atom of the surface into the gas, alone or with ligands from within 5 Å. PET-MAD-S ranked up to 12 unlike atoms that have enough within that reach, mostly with only their own and the nearest others, and DFT relaxed what the easiest of those left behind. That had no further search, so each value is an upper bound on its reaction's energy in this cell. A lone atom was taken from a modified site. Bonds and moves are net changes, since a like atom can drop into the hole. Only these products were tried.", "from_this_surface": [{"leaves_as": "Ni(g)", "its_unpaired_electrons_in_r²SCAN+rVV10": 2, "energy_eV": {"r²SCAN+rVV10": 4.82, "RPBE": 4.12, "rev-vdW-DF2": 4.91}, "methods_on_the_sign": "they agree", "bonds_cut": {"Ni–Ni": 6, "Al–Ni": 4, "Ni–N": 1}, "atoms_tried": 3, "largest_move_of_the_rest_Å": 0.57, "with_the_rest_in_its_lowest_known_form": {"about": "Another calculation reached a lower structure of the remaining atoms, by taking Ni off the surface with added N (8 in the cell), in another structure of that surface. Getting there from this one may take several hops, which weren't calculated.", "energy_eV": {"r²SCAN+rVV10": 4.6, "RPBE": 3.65, "rev-vdW-DF2": 4.71}}}], "from_the_starting_surface": [{"leaves_as": "Ni(g)", "its_unpaired_electrons_in_r²SCAN+rVV10": 2, "energy_eV": {"r²SCAN+rVV10": 5.87, "RPBE": 5.21, "rev-vdW-DF2": 5.91}, "methods_on_the_sign": "they agree", "bonds_cut": {"Al–Ni": 6}, "atoms_tried": 1, "largest_move_of_the_rest_Å": 0.11}]}, "the_modified_layer": {"about": "All in r²SCAN+rVV10, as means over each group. For the surface's own atoms, two numbers are the values before and after the modification. Bonds are judged by distance. A back bond joins two of the starting surface's atoms, other than H and terminal groups, and counts as broken once it's 25% longer or another atom has gone into it. ICOHP (more negative for a stronger covalent bond, and not a bond energy) and the bond order ICOBI come from our DFT code's own, still provisional projection, and compare only between bonds of the same elements. Bader's charges are left out where their basins are in doubt. Löwdin's depend on the projection, and show only trends.", "added_atoms": [{"atoms": "2 N, bonded to 4 Al", "height_over_those_Å": 0.41, "Bader_charge_e": -2.51, "Löwdin_charge_e": -1.02, "N–Al": {"length_Å": 1.897, "range_Å": [1.81, 2.06], "ICOHP_eV": -5.26, "ICOBI": 0.59}}, {"atoms": "2 N, bonded to 3 Al and 1 Ni", "height_over_those_Å": 0.51, "Bader_charge_e": -2.23, "Löwdin_charge_e": -0.99, "N–Ni": {"length_Å": 2.114, "ICOHP_eV": -1.49, "ICOBI": 0.25}, "N–Al": {"length_Å": 1.849, "range_Å": [1.82, 1.89], "ICOHP_eV": -6.13, "ICOBI": 0.69}}, {"atoms": "2 N, bonded to 3 Al", "height_over_those_Å": 0.69, "Bader_charge_e": -2.39, "Löwdin_charge_e": -1.01, "N–Al": {"length_Å": 1.816, "range_Å": [1.77, 1.88], "ICOHP_eV": -6.4, "ICOBI": 0.79}}, {"atoms": "1 N, bonded to 3 Al and 1 Ni, with at least one of those over 0.6 Å above it", "height_over_those_Å": 0.48, "Bader_charge_e": -2.26, "Löwdin_charge_e": -1.01, "N–Ni": {"length_Å": 2.097, "ICOHP_eV": -1.38, "ICOBI": 0.22}, "N–Al": {"length_Å": 1.829, "ICOHP_eV": -6.17, "ICOBI": 0.7}}, {"atoms": "1 N, bonded to 2 Al and 2 Ni, with at least one of those over 0.6 Å above it", "height_over_those_Å": 0.64, "Bader_charge_e": -1.88, "Löwdin_charge_e": -0.97, "N–Ni": {"length_Å": 1.973, "range_Å": [1.9, 2.05], "ICOHP_eV": -2.3, "ICOBI": 0.34}, "N–Al": {"length_Å": 1.84, "ICOHP_eV": -6.54, "ICOBI": 0.76}}], "lowest_and_highest_added_atom_over_the_starting_top_Å": [-0.05, 2.03], "mean_distance_to_the_nearest_like_added_atom_Å": {"N": 2.94}, "the_surface's_atoms": [{"atoms": "3 Al, bonded to 1 N of the added atoms", "rise_Å": 0.44, "Bader_charge_e": [1.84, 1.93], "change_of_Löwdin_charge_e": 0.41, "back_bonds_an_atom": {"before": 7.3, "kept": 4.7, "broken": 2.7, "new": {"Ni": 0.3}}, "kept_back_bonds": {"to": "Ni", "length_Å": [2.468, 2.537], "ICOHP_eV": [-1.32, -1.34], "ICOBI": [0.187, 0.21]}}, {"atoms": "2 lifted Al, bonded to 1 N of the added atoms", "rise_Å": 2.03, "Bader_charge_e": [2.0, 1.9], "change_of_Löwdin_charge_e": 0.51, "back_bonds_an_atom": {"before": 8.0, "kept": 3.5, "broken": 4.5, "new": {"Ni": 1.0, "Al": 0.5}}, "kept_back_bonds": {"to": "Ni", "length_Å": [2.42, 2.612], "ICOHP_eV": [-1.38, -1.23], "ICOBI": [0.206, 0.217]}}, {"atoms": "2 Al, bonded to 2 N of the added atoms", "rise_Å": 0.25, "Bader_charge_e": [1.51, 2.19], "change_of_Löwdin_charge_e": 0.9, "back_bonds_an_atom": {"before": 6.0, "kept": 2.0, "broken": 4.0, "new": {"Al": 0.5}}, "kept_back_bonds": {"to": "Ni", "length_Å": [2.521, 2.467], "ICOHP_eV": [-1.32, -1.79], "ICOBI": [0.223, 0.316]}}, {"atoms": "2 lifted Al, bonded to 2 N of the added atoms", "rise_Å": 2.09, "Bader_charge_e": [1.76, 2.15], "change_of_Löwdin_charge_e": 0.95, "back_bonds_an_atom": {"before": 7.0, "kept": 2.0, "broken": 5.0, "new": {"Ni": 1.0}}, "kept_back_bonds": {"to": "Ni", "length_Å": [2.431, 2.608], "ICOHP_eV": [-1.53, -1.07], "ICOBI": [0.254, 0.181]}}, {"atoms": "3 Al, bonded to 3 N of the added atoms", "rise_Å": 0.33, "Bader_charge_e": [1.51, 2.43], "change_of_Löwdin_charge_e": 1.17, "back_bonds_an_atom": {"before": 6.0, "kept": 2.7, "broken": 3.3}, "kept_back_bonds": {"to": "Ni", "length_Å": [2.54, 2.806], "ICOHP_eV": [-1.17, -0.73], "ICOBI": [0.194, 0.109]}}, {"atoms": "1 lifted Al, bonded to 3 N of the added atoms", "rise_Å": 1.86, "Bader_charge_e": [1.51, 2.37], "change_of_Löwdin_charge_e": 1.36, "back_bonds_an_atom": {"before": 6.0, "kept": 1.0, "broken": 5.0}, "kept_back_bonds": {"to": "Ni", "length_Å": [2.484, 2.341], "ICOHP_eV": [-1.62, -0.7], "ICOBI": [0.28, 0.109]}}, {"atoms": "3 Ni, bonded to 1 N of the added atoms", "rise_Å": -0.05, "Bader_charge_e": [-1.79, -0.88], "change_of_Löwdin_charge_e": 0.02, "back_bonds_an_atom": {"before": 6.7, "kept": 5.0, "broken": 1.7, "new": {"Ni": 3.3}}, "kept_back_bonds": {"to": "Al", "length_Å": [2.459, 2.558], "ICOHP_eV": [-1.38, -1.32], "ICOBI": [0.217, 0.214]}}, {"atoms": "1 Ni, bonded to 2 N of the added atoms", "rise_Å": -0.26, "Bader_charge_e": [-1.8, -0.44], "change_of_Löwdin_charge_e": 0.06, "size_of_the_Hirshfeld_moment_μB": [0, 0.2], "back_bonds_an_atom": {"before": 6.0, "kept": 3.0, "broken": 3.0, "new": {"Ni": 4.0}}, "kept_back_bonds": {"to": "Al", "length_Å": [2.415, 2.43], "ICOHP_eV": [-1.49, -1.09], "ICOBI": [0.245, 0.17]}}], "broken_back_bonds_in_the_cell": 51, "the_cell's_net_and_summed_absolute_moments_μB": {"after": [0.39, 0.6]}}, "levels_eV": {"work_function_before_and_after": {"r²SCAN+rVV10": [4.87, 4.06], "RPBE": [4.62, 3.88], "rev-vdW-DF2": [4.89, 4.22]}, "its_change": {"r²SCAN+rVV10": -0.81, "RPBE": -0.74, "rev-vdW-DF2": -0.67}}, "other_structures": {"others_that_r²SCAN+rVV10_relaxed_to_within_0.01_to_0.2_eV_a_cell": 3, "some_with_other_sites_or_bonds (which needn't be the next lowest)": [{"r²SCAN+rVV10_energy_above_this_one_eV_a_cell": 0.1, "added_atoms": "2 N bonded to 3 Al; 1 N bonded to 2 Al and 1 Ni; 1 N bonded to 2 Al and 2 Ni; 1 N bonded to 3 Al and 1 Ni, with at least one of those over 0.6 Å above it; 1 N bonded to 4 Al; 1 N bonded to 4 Al, with at least one of those over 0.6 Å above it; 1 N bonded to 5 Al, with at least one of those over 0.6 Å above it. Broken bonds of the surface's own: 43. New ones: 22."}, {"r²SCAN+rVV10_energy_above_this_one_eV_a_cell": 0.2, "added_atoms": "2 N bonded to 2 Al and 2 Ni; 2 N bonded to 3 Al; 1 N bonded to 3 Al and 1 Ni, with at least one of those over 0.6 Å above it; 1 N bonded to 4 Al; 1 N bonded to 4 Al and 1 Ni, with at least one of those over 0.6 Å above it; 1 N bonded to 4 Al, with at least one of those over 0.6 Å above it. Broken bonds of the surface's own: 42. New ones: 23."}, {"r²SCAN+rVV10_energy_above_this_one_eV_a_cell": 0.31, "added_atoms": "3 N bonded to 3 Al and 1 Ni; 1 N bonded to 2 Al and 2 Ni; 1 N bonded to 3 Al; 1 N bonded to 4 Al; 1 N bonded to 4 Al and 1 Ni, with at least one of those over 0.6 Å above it; 1 N bonded to 4 Al, with at least one of those over 0.6 Å above it. Broken bonds of the surface's own: 40. New ones: 21."}]}, "structure": {"about": "Relaxed in r²SCAN+rVV10, in Cartesian Å, and without its 32 deepest atoms.", "cell": [[11.43, 0.0, 0.0], [-5.715, 8.082, 0.0], [0.0, 0.0, 26.0]], "added": ["N 4.46 3.86 10.17", "N 1.55 3.84 9.31", "N 8.75 1.49 9.29", "N 3.05 1.04 9.22", "N 5.76 1.35 9.05", "N 7.12 4.02 8.28", "N -1.39 4.13 8.26", "N 0.16 1.35 8.08"], "others": ["Al 4.39 2.06 10.00", "Al 3.01 4.90 9.76", "Al 3.08 7.82 9.05", "Al 5.34 4.38 8.59", "Al 1.73 2.13 8.57", "Al 0.25 4.87 8.53", "Al 7.28 2.18 8.48", "Al -1.38 2.28 8.34", "Al -2.91 5.24 8.25", "Al 0.04 7.83 8.12", "Ni -2.77 7.63 8.06", "Al -5.32 7.56 8.02", "Ni 1.79 6.36 7.85", "Ni 4.16 6.23 7.84", "Ni 4.22 1.73 7.69", "Ni 2.82 4.04 7.61", "Al 7.02 4.01 6.27", "Al -1.45 4.06 6.21", "Al 4.11 8.02 6.08", "Ni 4.47 3.96 6.08", "Ni 1.53 8.04 6.07", "Ni -0.05 1.91 6.07", "Ni 0.01 6.12 6.04", "Al 4.18 0.02 5.99", "Ni -2.89 6.06 5.97", "Ni 5.87 1.88 5.95", "Ni 5.71 6.12 5.95", "Ni 1.49 0.00 5.95", "Ni 8.57 2.02 5.94", "Ni 2.76 2.11 5.94", "Al 1.34 4.06 5.93", "Ni 2.90 5.90 5.83"]}, "notes_on_the_results": {"doubts": ["It's magnetic in r²SCAN+rVV10 (0.6 μB over all atoms) but hardly or not at all in RPBE, so that may be r²SCAN's known excess of magnetism."]}, "run_times": ["r²SCAN+rVV10 relaxation of the starting surface in our DFT code, with other functionals' single points (64 atoms): 1,199 s on 16 vCPUs (AMD EPYC).", "r²SCAN+rVV10 relaxations of a gas in our DFT code, with other functionals' single points, 5 runs (1 to 4 atoms): 29 to 468 s each on 8 vCPUs (AMD EPYC, Intel Xeon).", "relaxations with the treatment undone, on the learned potential PET-MAD-S (1.6): 16 s on 32 vCPUs (AMD EPYC 9755).", "r²SCAN+rVV10 relaxations of the surfaces that products leave behind, in our DFT code, with other functionals' single points, 2 runs (63 to 71 atoms): 813 to 1,172 s each on 32 vCPUs (AMD EPYC 9755, Intel Xeon).", "basin hopping on the learned potentials PET-MAD-XS and PET-MAD-S (1.6), 5 runs (72 atoms): 748 to 1,973 s each on 16 vCPUs (AMD EPYC, Intel Xeon).", "random changes to structures, with no calculation: 6 s on 4 vCPUs (Intel Xeon).", "relaxations with a learned potential, and not DFT, 5 runs (72 atoms): 1 to 32 s each on one shared H100.", "r²SCAN+rVV10 relaxations of a coverage's candidates in our DFT code, with other functionals' single points, 8 runs (72 atoms): 1,052 to 6,299 s each on 32 vCPUs (AMD EPYC, AMD EPYC 9755, Intel Xeon)."]}